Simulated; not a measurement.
{"formula": "Ag2CdGeTe2Se2", "space_group": "C2", "property": "spontaneous polarisation and its reversal", "method": {"name": "r²SCAN+rVV10, with a search for a non-polar structure from which the Berry phase could be followed, at 0 K", "program": "The DFT code, with our own scripts for that search", "known_error": "The error of these figures isn't known, since our tests against measurement counted no such run."}, "notes": ["Of six far references that were found, DFT was given only the two that a learned potential, PET-OMat, chose after relaxing each itself. No value here is the potential's.", "References were sought only in the crystal's primitive cell. An antipolar order that needs a larger cell wasn't tried, and could lie far lower, even below the crystal.", "The search can miss a real ferroelectric, as in our tests it did NaNO₂, which reverses by turning its groups.", "The values leave out spin–orbit coupling.", "The remaining notes are on the crystal's structure and ground state.", "The ground state's two gaps alone don't show whether spin–orbit coupling has inverted the bands.", "r²SCAN+rVV10 puts Cu's and Ag's filled d levels too high, so such a compound's gap is typically 0.6 to 1.1 eV too narrow, and can close.", "With spin–orbit coupling a gap in r²SCAN+rVV10 is usually too narrow, unless the bands are inverted, so it needn't be nearer the real one than the gap without."], "caution": "Some of these results are doubtful; see the notes after them.", "structure": {"cell": {"a": 13.625, "b": 6.096, "c": 6.067, "beta": 115.02}, "sites": [["Ag", "4c", 0.2481, 0, 0.2837], ["Cd", "2a", 0, 0.5347, 0], ["Ge", "2b", 0, 0.0522, 0.5], ["Te", "4c", 0.1307, 0.7986, 0.8459], ["Se", "4c", 0.114, 0.2608, 0.3693]], "relaxed_in": "r²SCAN+rVV10", "starting_structure": "a calculated one from the Open Quantum Materials Database"}, "values": {"spontaneous_polarisation_μC_per_cm2": null, "switching_barrier_upper_bound_meV_per_atom": null, "polar_well_depth_upper_bound_meV_per_atom": null, "ideal_switching_field_upper_bound_MV_per_cm": null}, "ground_state": {"method": "r²SCAN+rVV10", "program": "dft", "energy_above_hull_meV_per_atom": 34, "magnetic_order": "none"}, "notes_on_the_results": {"notes": ["This run failed a check, so its figures are only in these notes, as calculated, and aren't given as values. The non-polar structure that was found is so distant that, without a firm path to it, it says little of the polar well.", "No polarisation or barrier is given. The reference is a non-polar structure halfway to the reversed crystal, but it has no gap, or one under 0.15 eV, in r²SCAN+rVV10 (whose gaps are usually too narrow). Each atom is taken straight to a nearby place of its kind in the reversed copy, so routes on which a group turns far, and most on which layers slide, aren't tried.", "Relaxed with its symmetry held, the reference has space group Immm, and came out 342 meV per atom above the crystal.", "With its own axes and origin, it has a = 5.115 Å, b = 5.462 Å and c = 13.299 Å, with Ag at 4i (0, 0, 0.2306), Cd at 2a (0, 0, 0), Ge at 2c (0.5, 0.5, 0), Te at 4j (0.5, 0, 0.3479) and Se at 4j (0.5, 0, 0.0957).", "The reference lies so high that it says little of how firmly the crystal is polar, and no depth is given for the polar well.", "The search found only far references, which take a large shear, or a shift of over 1.2 Å for some atom or 0.56 Å as a root mean square. A real crystal may well not switch by so long a route."]}, "run_times": {"this_property": ["The learned potential PET-OMat, screening of polarisation-switching paths (8 atoms, 6 paths): 18 s on 4 vCPUs (AMD EPYC).", "r²SCAN+rVV10 relaxation, 5 runs (8 atoms): from 14 s (240 k-points, 6 steps) to 28 s (480 k-points, 8 steps) on 16 vCPUs (AMD EPYC), summing to 1.7 min.", "r²SCAN+rVV10 single point (8 atoms, 480 k-points): 14 s on 16 vCPUs (AMD EPYC).", "Together these used 32 vCPU-minutes."]}}